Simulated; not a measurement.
{"formula": "Li6Sr3Ta2O11", "space_group": "Pmma", "property": "band gap under pressure", "method": {"name": "r²SCAN, from cells of slightly less and more volume with the shape and atoms relaxed, at 0 K", "program": "dft", "known_error": "In our tests of r²SCAN on nine mostly stiff crystals without moments, the gap's dE/d ln V was on average 1.0 eV from the measured one and its dE/dP 7 meV per GPa, though a soft crystal's error per GPa can be many times that."}, "notes": ["The slopes leave out spin–orbit coupling, which can change them.", "The remaining notes are on the crystal's structure and ground state.", "In a wide-gap oxide of Ti, V, Nb, Ta, Mo or W, the gap in r²SCAN is typically 0 to 15% below the measured edge of absorption, by our tests."], "caution": "Some of these results are doubtful; see the notes after them.", "values": {"gap_slope_with_pressure_meV_per_GPa": -1.0, "gap_slope_with_log_volume_eV": 0.1, "least_direct_gap_slope_with_log_volume_eV": -1.12, "hydrostatic_bulk_modulus_GPa": 102}, "structure": {"cell": {"a": 10.566, "b": 8.329, "c": 5.816}, "sites": [["Li", "4g", 0, 0.3561, 0], ["Li", "4k", 0.25, 0.1457, 0.15], ["Li", "4k", 0.25, 0.315, 0.7813], ["Sr", "2e", 0.25, 0, 0.6166], ["Sr", "4h", 0, 0.2633, 0.5], ["Ta", "2a", 0, 0, 0], ["Ta", "2f", 0.25, 0.5, 0.2616], ["O", "2f", 0.25, 0.5, 0.9414], ["O", "4i", 0.1071, 0, 0.2813], ["O", "4j", 0.061, 0.5, 0.2511], ["O", "4k", 0.25, 0.3014, 0.4297], ["O", "8l", 0.1105, 0.1739, 0.8684]], "relaxed_in": "r²SCAN", "starting_structure": "a measured one from the Crystallography Open Database"}, "ground_state": {"method": "r²SCAN", "program": "dft", "energy_above_hull_meV_per_atom": 0, "band_gap_eV": 4.72, "band_gap_with_spin_orbit_eV": 4.69, "magnetic_order": "none"}, "notes_on_the_results": {"notes": ["With 2% less and more volume (steps of 0.02 in ln V), and the shape and atoms relaxed, the pressure changes by +2.14 and −1.95 GPa, which is a bulk modulus of 102 GPa. Each 1% of volume changes a by 0.33%, b by 0.33% and c by 0.34%.", "The r²SCAN gap changes by −2 meV when squeezed and by +2 meV when stretched, so dE/d ln V is 0.10 eV and dE/dP is −1.0 meV per GPa.", "The least direct gap changes by +21 meV when squeezed and by −24 meV when stretched, so its dE/d ln V is −1.12 eV and its dE/dP is 10.9 meV per GPa.", "A slope of under 1 eV in the volume is within the method's error, so even its sign is unsure."]}, "run_times": {"this_property": ["r²SCAN relaxation in a fixed cell, 6 runs (44 atoms, 90 k-points): from 24 s (2 steps) to 68 s (6 steps) on 16 vCPUs (AMD EPYC), summing to 3.9 min.", "r²SCAN single point with band energies, 3 runs (44 atoms, 24 k-points, bands at 53 k-points): 20 to 22 s each on 16 vCPUs (AMD EPYC), summing to 63 s.", "Together these used 79 vCPU-minutes."]}}